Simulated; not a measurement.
{"property": "adsorption energy", "adsorbate": "HfCp(NMe2)3", "adsorbate_name": "(cyclopentadienyl)tris(dimethylamido)hafnium", "adsorbate_formula": "C11H23HfN3", "surface": "TiN(111), with a full layer of O in the places of the next N", "series": ["Adsorption of compounds of Hf on TiN(111), with a full layer of O in the places of the next N, changing the ligands", "Adsorption of HfCp(NMe2)3 on TiN(111), changing how the surface is ended"], "definition": "The energy of the slab with one adsorbate, less those of the relaxed clean slab and the free adsorbate, so that a negative one means binding. It has no zero-point, thermal or spin–orbit term.", "method": "Plane-wave PAW DFT, with a dipole correction and Gaussian smearing of 0.2 eV, extrapolated to none. r²SCAN+rVV10 relaxed the slabs at a cutoff of 570 eV with a shifted 2×2 mesh, and their energies are single points with a shifted 3×3 mesh. rev-vdW-DF2 and vdW-DF2 each relaxed the lowest structure and its references again, with no search of its own (so a looser form may be lower in it) and with the slab scaled to its own lattice, at 510 eV (570 for vdW-DF2). The free adsorbate is in a box, at Γ with 0.01 eV of smearing, relaxed from a conformer that the learned potential OrbMol chose. The DFT code's cutoffs are the middle of a smooth edge, and its single points have its search for lower electronic states. The slab's runs have no spin.", "slab": "The slab was cut from the bulk crystal, with 7 atomic layers, of which 4 are Ti. The lowest 3 are held at the bulk's places. A held layer of O covers its back. Its pattern was then repeated in a wider cell. Its cell has 76 Ti, 57 N and 38 O, and one adsorbate on one side, which is 0.68 per nm².", "search": "The learned potential PET-MAD with D3 and another learned potential proposed poses from 240 starts and 48 further moves. DFT took a few steps in 14 trials, and went on to relax 3. The search was for the whole molecule, and didn't look for its reactions, whose products may lie much lower. A further search with PET-MAD, from 80 more starts, let the molecule's ligands slip on its metal, and DFT's trials include its best whole poses. Starts were put in contact, so a barrier may lie between the gas and a structure here.", "known_errors": "This sort of face wasn't checked against measurements. On others r²SCAN+rVV10 mostly bound small adsorbates too strongly, with mean errors of 23% for atoms, radicals and CO on bare metals, 31% for other molecules there and 41% on bare conducting compounds. Against the RPA on its own structures, on Cu, Ru, Mo and TiN, r²SCAN+rVV10 bound molecules more strongly by 0.42 eV on average (44%, in 38 cases), and atoms and radicals by 0.45 eV (12%, in 17). rev-vdW-DF2 did so by 21% and 13%. In 70 random cases, two searches that were at least as thorough as this one differed by over 0.05 eV in five (by up to 1.2 eV, or about 50%), and in a sixth only one of them found a minimum with the molecule whole. So a lower structure is missed in a few per cent or more. In 25 cases, 1.3 to 2 times the area moved the energy by 0.02 eV on average (1%), and 0.19 at most. On ten metallic faces two more held layers moved CO's and O's energies by 0.06 eV on average (2%), and by 0.13 at most.", "notes": ["The full, ordered layer is an idealised ending."], "adsorption_energy_eV": {"r²SCAN+rVV10": -2.01, "rev-vdW-DF2": -1.73, "vdW-DF2": -2.23}, "agreement": "The 3 functionals agree on the sign. They span 0.50 eV, or 25% of r²SCAN+rVV10's value.", "in_r²SCAN+rVV10": {"geometry": {"about": "A bond here is a distance within 0.4 Å of the sum of two covalent radii, or 0.3 Å with H.", "binding": "1 of its N is bonded to 1 Ti of the surface. Within the slab 3 Ti–N bonds opened.", "bonds_to_the_surface": {"adsorbate N (which had bonds to 2 C and 1 Hf) to surface Ti (which had 3 N and 3 O among its neighbours)": {"ang": [2.04], "bond_index_ICOBI": [0.64]}}, "height_of_its_lowest_N_over_the_outermost_O_ang": 2.6, "its_most_changed_bonds_free_and_adsorbed_ang": {"Hf–N": [[2.036, 2.279], [2.047, 1.99], [2.042, 2.037]], "Hf–C": [[2.554, 2.462], [2.559, 2.481], [2.537, 2.481], [2.512, 2.527]], "C–N": [[1.447, 1.493], [1.447, 1.489], [1.445, 1.463], [1.457, 1.45]]}, "angles_free_and_adsorbed_deg": {"at its bonded N": [[111.1, 120.8, 127.7], [108.1, 109.8, 112.3]]}, "largest_move_in_the_slab_but_for_H_ang": {"Ti": 1.54}, "shortest_distance_to_its_periodic_images_ang": 6.07}, "parts_of_the_energy_eV": {"straining_the_slab": 1.49, "straining_the_adsorbate": 0.75, "between_its_periodic_images_without_the_slab": -0.01, "joining_the_two_in_those_shapes": -4.24}, "rVV10's_term_within_the_whole_eV": -0.74, "bader_charges_e": {"net_on_the_adsorbate's_atoms": 0.3, "at_its_closest_bonds_before_and_after": {"adsorbate N (which had bonds to 2 C and 1 Hf)": [-1.25, -1.27], "surface Ti (which had 3 N and 3 O among its neighbours)": [2.09, 2.18]}}, "dipole_of_the_free_adsorbate_debye": 0.21, "work_function_clean_and_covered_eV": [5.63, 3.45], "d_band_centre_of_the_clean_site_from_the_fermi_level_eV": {"Ti": 0.69}, "other_relaxed_structures": [{"binding": "1 of its N is bonded to 1 Ti of the surface. Within the slab 3 Ti–N bonds opened.", "closest_bonds": ["adsorbate N (which had bonds to 2 C and 1 Hf) to surface Ti (which had 3 N and 3 O among its neighbours), 2.05 Å"], "energy_from_the_same_zero_eV": -1.9}], "structure": {"about": "In Å, from the slab's nearest atom, with z along the outward normal.", "cell_ang": [[13.02, 0.0, 0.0], [-6.51, 11.276, 0.0], [0.0, 0.0, 33.0]], "adsorbate": ["Hf -1.58 -0.35 3.28", "C -2.33 -2.30 4.57", "C -3.42 -1.95 3.74", "C -3.06 -2.21 2.40", "C -1.74 -2.71 2.39", "C -1.29 -2.77 3.73", "H -2.30 -2.22 5.65", "H -4.37 -1.54 4.08", "H -3.67 -2.03 1.52", "H -1.20 -3.02 1.51", "H -0.32 -3.12 4.06", "C -1.48 1.61 5.75", "N -0.94 0.47 5.03", "C 0.03 -0.23 5.85", "H -1.91 1.30 6.72", "H -0.70 2.35 5.96", "H -2.27 2.09 5.18", "H 0.40 -1.13 5.36", "H 0.90 0.41 6.07", "H -0.39 -0.53 6.82", "C -2.47 2.24 2.57", "N -3.01 0.88 2.64", "C -4.41 0.87 2.26", "H -1.44 2.27 2.96", "H -2.44 2.61 1.54", "H -3.06 2.93 3.18", "H -4.55 1.38 1.30", "H -4.79 -0.14 2.16", "H -5.01 1.40 3.01", "C 1.28 -1.10 2.30", "N 0.29 -0.03 2.02", "C 0.94 1.29 2.30", "H 1.48 -1.16 3.38", "H 0.91 -2.07 1.95", "H 2.22 -0.89 1.79", "H 0.35 2.11 1.87", "H 1.93 1.32 1.84", "H 1.03 1.45 3.37"], "nearest_atoms_of_the_slab": ["Ti 0.00 0.00 0.00", "O -3.77 2.58 -0.61", "O -0.70 -1.61 -0.46", "O 1.74 0.20 -0.49", "O -6.18 0.79 -0.61", "O -3.09 -3.36 -0.61", "O -3.42 -0.39 -0.59", "O -1.05 1.42 -0.44", "O -0.34 -4.54 -0.61", "O 1.37 3.16 -0.59", "O 2.05 -2.76 -0.59", "O -1.37 4.36 -0.60", "O -5.82 -2.16 -0.60", "Ti -5.48 2.38 -1.56", "O 4.45 -0.99 -0.61", "O 4.11 1.98 -0.61", "Ti -2.38 -1.74 -1.63", "Ti -2.72 1.16 -1.62", "Ti -3.06 4.14 -1.51", "Ti 2.71 -1.19 -1.63", "Ti -5.10 -0.58 -1.52", "Ti 0.36 -2.93 -1.63", "Ti 2.36 1.78 -1.63", "Ti -2.05 -4.71 -1.51", "Ti -4.79 -3.56 -1.54", "O -6.51 3.76 -0.61", "Ti -0.33 2.94 -1.62", "N 1.06 -1.42 -2.82", "N 0.70 1.63 -2.82", "N -1.76 -0.20 -2.82"]}}, "as_the_other_functionals_relaxed_it": {"rev-vdW-DF2": {"lattice_longer_by_percent": 0.1, "bond_from_its_N_to_Ti_ang": 2.06}, "vdW-DF2": {"lattice_longer_by_percent": 2.5, "bond_from_its_N_to_Ti_ang": 2.1}}, "orbital_levels_from_the_vacuum_eV": {"about": "An empty level within 1.2 eV of the vacuum is left out.", "r²SCAN+rVV10": {"free_adsorbate": {"highest_filled": -4.55}}}, "runs_below": "They are those on the slab with its adsorbate, and any that ran out of memory. The references' had like inputs, and are left out with their warnings. The first steps were stopped after six on purpose, which the DFT code can call a failure.", "run_times": ["run in the DFT code that needed more memory, 11 runs: 83 to 651 s each on 8 vCPUs (AMD EPYC, Intel Xeon).", "relaxations with a learned potential, and not DFT (209 atoms): 38 s on one shared H100.", "search for poses with the learned potential PET-MAD-S 1.6.0 and D3, 2 runs (209 atoms): 2,125 to 3,043 s each on 16 vCPUs (AMD EPYC, Intel Xeon).", "r²SCAN+rVV10 first steps from several poses in the DFT code, 4 runs (209 atoms): 2,618 to 4,785 s each on 16 vCPUs (Intel Xeon).", "r²SCAN+rVV10 relaxation, 4 runs (209 atoms): 1,168 to 5,580 s each on 16 vCPUs (AMD EPYC, Intel Xeon).", "r²SCAN+rVV10 single point, 2 runs (209 atoms): 403 to 1,529 s each on 32 vCPUs (AMD EPYC, Intel Xeon).", "rev-vdW-DF2 relaxation (209 atoms): 480 s on 16 vCPUs (AMD EPYC).", "rev-vdW-DF2 single point (209 atoms): 187 s on 32 vCPUs (Intel Xeon).", "vdW-DF2 relaxation (209 atoms): 1,018 s on 16 vCPUs (AMD EPYC).", "vdW-DF2 single point (209 atoms): 215 s on 32 vCPUs (Intel Xeon).", "run in the DFT code that needed more memory: 967 s on 16 vCPUs (AMD EPYC)."]}